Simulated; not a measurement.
{"formula": "RbH2PO4", "space_group": "Fdd2", "property": "band gap under pressure", "method": {"name": "r²SCAN, from cells of slightly less and more volume with the shape and atoms relaxed, at 0 K", "program": "dft", "known_error": "In our tests of r²SCAN on nine mostly stiff crystals without moments, the gap's dE/d ln V was on average 1.0 eV from the measured one and its dE/dP 7 meV per GPa, though a soft crystal's error per GPa can be many times that."}, "notes": ["The remaining notes are on the crystal's structure and ground state.", "The gap in r²SCAN is typically 20 to 30% too narrow, by our tests."], "structure": {"cell": {"a": 10.739, "b": 10.878, "c": 7.285}, "sites": [["Rb", "8a", 0, 0, 0], ["H", "16b", 0.0708, 0.2095, 0.6346], ["P", "8a", 0, 0, 0.5187], ["O", "16b", 0.0289, 0.3856, 0.1287], ["O", "16b", 0.1138, 0.0288, 0.3873]], "relaxed_in": "r²SCAN", "starting_structure": "a calculated one from the Materials Project"}, "values": {"gap_slope_with_pressure_meV_per_GPa": 164, "gap_slope_with_log_volume_eV": -4.46, "least_direct_gap_slope_with_log_volume_eV": -4.46, "hydrostatic_bulk_modulus_GPa": 27.1}, "ground_state": {"method": "r²SCAN", "program": "dft", "energy_above_hull_meV_per_atom": 0, "band_gap_eV": 6.03, "magnetic_order": "none"}, "notes_on_the_results": {"notes": ["With 2% less and more volume (steps of 0.02 in ln V), and the shape and atoms relaxed, the pressure changes by +0.58 and −0.50 GPa, which is a bulk modulus of 27.1 GPa. Each 1% of volume changes a by 0.32%, b by 0.36% and c by 0.32%.", "The r²SCAN gap changes by +90 meV when squeezed and by −88 meV when stretched, so dE/d ln V is −4.46 eV and dE/dP is 164.3 meV per GPa.", "The gap stays direct, so the least direct gap has nearly the same slope."]}, "run_times": {"this_property": ["r²SCAN relaxation in a fixed cell, 8 runs (16 atoms, 192 k-points): from 10 s (2 steps) to 20 s (6 steps) on 16 vCPUs (AMD EPYC), summing to 2.0 min.", "r²SCAN single point with band energies, 3 runs (16 atoms, 45 k-points, bands at 48 k-points): 17 s each on 4 vCPUs (AMD EPYC), summing to 51 s.", "Together these used 36 vCPU-minutes."]}}